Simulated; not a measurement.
{"formula": "Ca2MnAl2Si3O13", "space_group": "P2_1/m", "property": "orbital make-up of the electronic states", "method": {"name": "r²SCAN+U (U = 1.7 eV on Mn), with Löwdin's projections of the states", "program": "our DFT code", "known_error": "In our tests on eleven compounds of Cr to Ni, VASP's U, which acts on other orbitals than our DFT code's, gave the d states 1 to 9 points more of the valence edge, in one made the lowest empty state another band's, and moved the d states' centre up by up to 0.4 eV and the anion's p down by up to 0.6 in the five where those were compared, while another choice of orbitals often changes a share by 10 to 60% of itself."}, "notes": ["Our DFT code projects the states on free atoms' orbitals, made orthogonal by Löwdin's method, and our own script averages over energy, so counts and shares are approximate.", "A shell's centre is the mean energy of the middle 80% of its filled states, over all its element's atoms, and its marks are the means around their 10% and 90% points. Its count includes its share of the bonds, so a formally empty shell has one too.", "What a shell has below the lowest energy that is counted, as in the 2s bands of N, O and F, is left out, so its count can be short.", "Energies are from the valence-band top, and states are counted down to −12 eV. A shell may have gaps between its marks, so its centre is a mean and needn't be a level. Weight in a distant band can pull a mark far out, and the centre too.", "The U lowers the filled states of the shell that it acts on and raises the empty ones, so these figures depend on its size.", "The shares of the highest filled and the lowest empty state are means over any states that are degenerate with them. Those within 0.3 eV can differ, since a flatter band nearby can outweigh that state.", "The rest of the states lies in shells that aren't named, such as most elements' outer s, or in no orbital, as between the atoms. Most metals' empty p shells aren't projected on, so their neighbours' counts and shares take in part of that weight.", "The empty d shell of Ca is projected on for the shares, and not for the counts.", "The d shell of Ca is wide enough to take in part of the neighbours' states, so its weight in the filled states can be too high.", "The remaining notes are on the crystal's structure and ground state.", "In our tests on oxides, the gap in r²SCAN with a U missed measured ones by 0.5 eV on average, and was about as often too wide as too narrow.", "r²SCAN+U can choose the wrong magnetic order, or give one to a crystal that really has none."], "caution": "The crystal's structure or ground state is in some doubt; see the notes after the results.", "structure": {"cell": {"a": 8.878, "b": 5.729, "c": 10.078, "beta": 111.6}, "sites": [["Ca", "2e", 0.2203, 0.25, 0.5882], ["Ca", "2e", 0.5842, 0.25, 0.8381], ["Mn", "2a", 0, 0, 0], ["Al", "2d", 0.5, 0, 0.5], ["Al", "2e", 0.977, 0.25, 0.2807], ["Si", "2e", 0.3027, 0.25, 0.981], ["Si", "2e", 0.6014, 0.25, 0.2652], ["Si", "2e", 0.8668, 0.25, 0.675], ["O", "2e", 0.028, 0.25, 0.1269], ["O", "2e", 0.3114, 0.25, 0.8282], ["O", "2e", 0.3698, 0.25, 0.4458], ["O", "2e", 0.4936, 0.25, 0.0919], ["O", "2e", 0.6722, 0.25, 0.6167], ["O", "2e", 0.7885, 0.25, 0.2863], ["O", "2e", 0.9428, 0.25, 0.8587], ["O", "4f", 0.0591, 0.5158, 0.3697], ["O", "4f", 0.2182, 0.0187, 1.0203], ["O", "4f", 0.44, 0.5185, 0.6645]], "relaxed_in": "r²SCAN+U (U = 1.7 eV on Mn)", "starting_structure": "a calculated one from the Materials Project"}, "values": {"filled_shells": {"Mn 3d": {"electrons_per_atom": 4.7, "centre_eV": -5.77, "lower_mark_eV": -7.8, "upper_mark_eV": -3.1}, "Al 3p": {"electrons_per_atom": 0.7, "centre_eV": -4.75, "lower_mark_eV": -6.9, "upper_mark_eV": -2.0}, "Si 3p": {"electrons_per_atom": 0.9, "centre_eV": -5.46, "lower_mark_eV": -7.5, "upper_mark_eV": -3.0}, "O 2p": {"electrons_per_atom": 5.2, "centre_eV": -3.8, "lower_mark_eV": -7.0, "upper_mark_eV": -1.4}}, "shares_within_0.3_eV_of_the_valence_band_top_percent": {"O 2p": 92, "Ca 3d": 3, "Al 3p": 1, "the rest": 3}, "shares_within_0.3_eV_of_the_conduction_band_bottom_percent": {"Mn 3d": 56, "O 2p": 34, "Si 3p": 1, "the rest": 9}, "shares_of_the_highest_filled_state_percent": {"O 2p": 92, "Ca 3d": 3, "Al 3p": 1, "the rest": 3}, "shares_of_the_lowest_empty_state_percent": {"Mn 3d": 59, "O 2p": 29, "Si 3p": 1, "the rest": 11}, "other_spins_edge_below_the_valence_band_top_eV": 0.01, "other_spins_edge_above_the_conduction_band_bottom_eV": 0.53, "top_and_bottom_have_opposite_spins": false}, "ground_state": {"method": "r²SCAN+U", "program": "our DFT code", "energy_above_hull_meV_per_atom": 67, "magnetic_order": "ferromagnetic", "kind_of_order_is_decided_in_this_method": false}, "notes_on_the_results": {"notes": ["The remaining notes are on the crystal's structure and ground state.", "The crystal's relaxation moved far from the starting structure.", "The magnetic order is undecided, since the lowest states are too close to rank with confidence.", "The electrons with a U may settle in several states, and this is the lowest that a search found in this cell."]}, "run_times": {"this_property": ["Our DFT code, r²SCAN+U single point with density of states, 2 runs (42 atoms, 60 k-points, 420-point k-mesh for the density of states, spin-polarised): 8.2 to 12 min each on 16 vCPUs (Intel Xeon).", "Of these, the runs added for the analysis of the shells (methods run: r²SCAN+U) used 2.2 vCPU-hours.", "Of these, the runs added for the analysis of the band edges (methods run: r²SCAN+U) used 3.2 vCPU-hours.", "A calculation may also rest on runs that weren't added for it."]}}